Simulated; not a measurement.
{"formula": "HfMn4Al", "space_group": "F-43m", "property": "Bader charges", "method": {"name": "r²SCAN, with Bader's analysis of the density", "program": "our DFT code", "known_error": "In our tests on over 100 crystals, our DFT code's and VASP's mean charges of an element differed by 0.01 e in the median, and by about 0.3 e at most, in perchlorates, where our DFT code's match a calculation with all the electrons."}, "notes": ["A Bader charge is not an oxidation state: in a salt it's usually smaller, and in an alloy it also counts how the atoms share the space.", "Our own script averages the atoms' charges, and gives any maximum of the density on a bond between two like atoms of a non-metal or metalloid to those atoms.", "Electrons between the atoms, as in an electride, count as an atom's unless the density has a maximum there.", "The values leave out spin–orbit coupling.", "The remaining notes are on the crystal's structure and ground state.", "r²SCAN can give a metal moments that are too large, or that the real one lacks, and can choose the wrong order."], "caution": "The crystal's structure or ground state is in some doubt; see the notes after the results.", "structure": {"cell": {"a": 7.009}, "sites": [["Hf", "4a", 0, 0, 0], ["Mn", "16e", 0.6234, 0.6234, 0.6234], ["Al", "4c", 0.25, 0.25, 0.25]], "relaxed_in": "r²SCAN", "starting_structure": "a calculated one from the Alexandria database"}, "values": {"mean_charges_e": {"Hf": 1.29, "Mn": -0.44, "Al": 0.48}, "mean_basin_volumes_Å3": {"Hf": 14.7, "Mn": 14.5, "Al": 13.5}}, "ground_state": {"method": "r²SCAN", "program": "our DFT code", "energy_above_hull_meV_per_atom": 76, "magnetic_order": "antiferromagnetic"}, "notes_on_the_results": {"notes": ["The remaining notes are on the crystal's structure and ground state.", "In its magnetic order, a distortion strains the crystal by up to 1.0% and shifts atoms by up to 0.03 Å, which is averaged out in the structure that is given."]}, "run_times": {"this_property": ["Our DFT code, r²SCAN single point with Bader charges (12 atoms, 490 k-points, spin-polarised): 35 s on 16 vCPUs (AMD EPYC)."]}}